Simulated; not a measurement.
{"formula": "Mg2Te3O8", "space_group": "C2/c", "property": "Seebeck coefficient against doping and temperature", "of": {"carriers": "electrons"}, "method": {"name": "Boltzmann equation at a constant relaxation time, on r²SCAN's bands with spin–orbit coupling", "program": "The DFT code and BoltzTraP2 26.3.1", "known_error": "In our only tests with gaps over 1 eV in r²SCAN, on three oxides and TiCoSb, whose gaps reach 2.2 eV, it fell short of all 14 measured coefficients, typically by a third. Our checks add no k-points between the lines that a note describes, so a value can occasionally be off by several times what they show, above all where many bands cross near an edge, as in a supercell."}, "notes": ["Each mass is that of one parabolic band with as many electrons and the same conductivity or Seebeck coefficient.", "The values without an axis are for grains of all orientations side by side. In so low a symmetry the axes are the conductivity's principal ones, which are found anew at each doping and temperature.", "While one sign of carrier conducts, the coefficient depends on how the relaxation time changes with energy, and not on its length. The second set of values has scattering in proportion to the density of states, which in doped crystals missed measurements by more, nearly always falling short, and sometimes had the wrong sign.", "The highest power factor is sought among the dopings of 10¹⁷ to 10²¹ per cm³ that give the coefficient the carriers' own sign, and leave the Fermi level within 0.5 eV of the gap.", "Doping only moves the Fermi level in the static crystal's bands, which is crude at 10²¹ per cm³. Phonon drag and polarons are left out, and whether the crystal can be so doped or so heated isn't calculated.", "The remaining notes are on the crystal's structure and ground state.", "The gap in r²SCAN is typically 20 to 30% too narrow, by our tests."], "structure": {"cell": {"a": 12.64, "b": 5.232, "c": 11.616, "beta": 98.52}, "sites": [["Mg", "8f", 0.2322, 0.1917, 0.3528], ["Te", "4e", 0, 0.8405, 0.25], ["Te", "8f", 0.1366, 0.1881, 0.0568], ["O", "8f", 0.0804, 0.0659, 0.3528], ["O", "8f", 0.1143, 0.1334, 0.636], ["O", "8f", 0.2005, 0.3544, 0.1926], ["O", "8f", 0.2369, 0.4916, 0.9733]], "relaxed_in": "r²SCAN", "starting_structure": "a calculated one from the Materials Project"}, "values": {"net_doping_per_cm3": [1e+18, 1e+19, 1e+20, 1e+21], "seebeck_coefficient_microvolt_per_K": {"300 K": [-632, -434, -248, -110], "600 K": [-735, -537, -341, -152], "900 K": [-770, -572, -374, -176]}, "seebeck_coefficient_with_scattering_by_density_of_states_microvolt_per_K": {"300 K": [-555, -358, -170, -68], "600 K": [-671, -473, -280, -126], "900 K": [-735, -537, -341, -162]}, "seebeck_coefficient_by_axis_microvolt_per_K": {"best conducting": {"300 K": [-652, -455, -267, -117], "600 K": [-747, -549, -351, -157], "900 K": [-774, -576, -378, -176]}, "second": {"300 K": [-598, -401, -213, -90], "600 K": [-711, -513, -318, -146], "900 K": [-764, -565, -368, -180]}, "third": {"300 K": [-639, -442, -257, -110], "600 K": [-732, -534, -337, -142], "900 K": [-763, -565, -366, -167]}}, "conductivity_over_relaxation_time_1e18_per_ohm_m_s": {"300 K": [0.012, 0.12, 1.2, 11], "600 K": [0.011, 0.11, 1.1, 10], "900 K": [0.0099, 0.099, 0.98, 9.2]}, "conductivity_over_relaxation_time_by_axis_1e18_per_ohm_m_s": {"best conducting": {"300 K": [0.019, 0.19, 1.9, 22], "600 K": [0.02, 0.2, 2.0, 20], "900 K": [0.018, 0.18, 1.8, 18]}, "second": {"300 K": [0.013, 0.13, 1.2, 7.7], "600 K": [0.0088, 0.088, 0.85, 7.1], "900 K": [0.0073, 0.073, 0.72, 6.5]}, "third": {"300 K": [0.0048, 0.048, 0.47, 4.9], "600 K": [0.0044, 0.044, 0.44, 4.2], "900 K": [0.0039, 0.039, 0.38, 3.5]}}, "fermi_level_above_the_conduction_band_bottom_eV": {"300 K": [-0.12, -0.06, 0.01, 0.11], "600 K": [-0.31, -0.19, -0.06, 0.08], "900 K": [-0.51, -0.34, -0.15, 0.05]}, "conductivity_mass_in_electron_masses": {"300 K": [2.3, 2.3, 2.4, 2.5], "600 K": [2.6, 2.6, 2.6, 2.7], "900 K": [2.9, 2.9, 2.9, 3.1]}, "seebeck_mass_in_electron_masses": {"300 K": [2.9, 2.9, 3.1, 4.0], "600 K": [3.3, 3.3, 3.3, 3.1], "900 K": [2.8, 2.8, 2.8, 2.6]}, "highest_power_factor_over_relaxation_time_1e10_W_per_m_K2_s": {"300 K": 14, "600 K": 24, "900 K": 29}, "doping_at_that_power_factor_per_cm3": {"300 K": 9e+20, "600 K": 8e+20, "900 K": 9e+20}, "seebeck_coefficient_at_that_power_factor_microvolt_per_K": {"300 K": -117, "600 K": -171, "900 K": -186}, "gap_of_these_bands_eV": 3.91}, "ground_state": {"method": "r²SCAN", "program": "dft", "energy_above_hull_meV_per_atom": 0, "magnetic_order": "none"}, "notes_on_the_results": {"notes": ["The bands have a gap of 3.91 eV, against a gap of 3.93 eV without spin–orbit coupling.", "Within 0.3 eV of their bottom, the conduction bands have minima at the zone-boundary point k = (1, 0, 0) (one valley) and at the zone-boundary point k = (1, 0, −0.5) (one valley, 0.05 eV higher). Here k is in the reciprocal axes of the conventional cell. Valleys with a barrier of under 15 meV between them count as one. Where two bands cross, the interpolation can make the crossing look like a valley.", "The sums count the calculated bands' states within 1.2 eV of the band edges, with BoltzTraP2's limit on the Fermi function's argument (fd._FD_XMAX) set to 60. For the second set, our script finds the mean squared velocity at each energy in bins of 0.005 meV, on up to eight randomly shifted k-meshes.", "BoltzTraP2 interpolated the bands from 1,758 k-points that symmetry leaves distinct, and misses further points near the edges by about 1 meV. The crystal's lattice planes lie up to 11.5 Å apart, so each k-point near a band edge was put on a line of 16 across the zone, at right angles to those planes. As a check, the sums were repeated with lines of half as many, and with a Fourier series that is smoother from one line to the next, each time with other random shifts. That changes the given tables of Seebeck coefficients and conductivities by 1% or less, with a coefficient's size taken as at least 86 μV/K and at most 500."]}, "run_times": {"this_property": ["r²SCAN+SOC single point with band energies, 4 runs (26 atoms, 24 k-points): from 19 s (bands at 14 k-points) to 76 s (bands at 95 k-points) on 16 vCPUs (AMD EPYC), summing to 3.2 min.", "r²SCAN+SOC single point with band energies, 10 runs (26 atoms, 24 k-points): from 1.8 min (bands at 156 k-points) to 5.4 min (bands at 157 k-points) on 16 vCPUs (Intel Xeon), summing to 25 min.", "BoltzTraP2, band interpolation and Boltzmann transport, 3 runs (26 atoms, 18 bands): from 19 s (886 irreducible k-points) to 37 s (1,758 irreducible k-points) on 4 vCPUs (AMD EPYC), summing to 88 s.", "BoltzTraP2, band interpolation and search for valleys (26 atoms, 18 bands, 197 irreducible k-points): 4 s on 4 vCPUs (AMD EPYC).", "Together these used 7.7 vCPU-hours."]}}